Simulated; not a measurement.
{"series": "Ions by the loss of AsH3 from BMeₙ(AsH3), in the gas", "what_changes": "the number of Me ligands, n", "about": "These values are gathered from the members' own records, and the series may have further members that aren't given here. A pair of members is compared in the methods that have both. The methods disagree on it if two put it in opposite orders, each by more than any stated margin, and it's otherwise too close to tell if one is within that margin. Signs are counted likewise. A percentage is null where the mean size is within the margin. Agreement between methods doesn't show that they're right.", "quantities": [{"quantity": "the threshold at 0 K of dissociative ionisation, in eV", "methods_and_checks": ["A threshold is the least energy that an electron has to bring for the parts at rest, with no barrier or resonance calculated, and a negative one means that the step gives out energy. Single points in PySCF, in a triple-zeta basis with diffuse functions (quadruple zeta for CCSD(T)), on ωB97X-D3(BJ) structures, with a shared spin–orbit shift and, unless the value is vertical, zero-point energy. A member may never have been made. Each ion has the lowest form that any start reached. Other isomers weren't searched for, and may lie lower. The check that follows covers only the members that are marked as within it. On 16 measured thresholds of dissociative ionisation (of halomethanes, three hydrides and three carbonyls), ωB97M-V is off by a mean of 0.25 eV (2.1%), which passes the limit of 3% that was set beforehand, as do its trends."], "members": [{"member": "e⁻ + B(AsH3) → B⁺ + AsH3 + 2 e⁻", "ωB97M-V": 8.43, "PBE0-D3(BJ)": 9.11, "r²SCAN-D4": 9.24, "B2GP-PLYP-D3(BJ)": 8.68, "CCSD(T)": 8.41}, {"member": "e⁻ + BMe(AsH3) → BMe⁺ + AsH3 + 2 e⁻", "note": "The methods disagree on the spin of BMe(AsH3): the triplet is lower in PBE0-D3(BJ) and r²SCAN-D4, by up to 0.18 eV. The relaxed BMe(AsH3) is taken as the singlet in every method.", "ωB97M-V": 8.8, "PBE0-D3(BJ)": 8.7, "r²SCAN-D4": 8.53, "B2GP-PLYP-D3(BJ)": 8.68, "CCSD(T)": 8.87}, {"member": "e⁻ + BMe2(AsH3) → BMe2⁺ + AsH3 + 2 e⁻", "ωB97M-V": 6.29, "PBE0-D3(BJ)": 6.7, "r²SCAN-D4": 6.66, "B2GP-PLYP-D3(BJ)": 6.46, "CCSD(T)": 6.53}, {"member": "e⁻ + BMe3(AsH3) → BMe3⁺ + AsH3 + 2 e⁻", "note": "BMe3(AsH3) has its AsH3 only loosely held, 3.4 Å from B at the nearest, with no true bond.", "ωB97M-V": 9.84, "PBE0-D3(BJ)": 9.67, "r²SCAN-D4": 9.51, "B2GP-PLYP-D3(BJ)": 9.86, "CCSD(T)": 10.0}], "agreement": {"margin": 0.05, "all methods": {"on_each_member's_sign": {"agree": 4, "disagree": 0}, "on_each_pair's_order": {"agree": 5, "disagree": 1}}, "PBE0-D3(BJ) against ωB97M-V": {"on_each_member's_sign": {"agree": 4, "disagree": 0}, "on_each_pair's_order": {"agree": 5, "disagree": 1}, "mean_difference": 0.205, "mean_absolute_difference_as_percent_of_the_mean_size": 4.1, "mean_absolute_difference_in_changes_between_members_as_percent_of_their_mean_size": 27.8}, "r²SCAN-D4 against ωB97M-V": {"on_each_member's_sign": {"agree": 4, "disagree": 0}, "on_each_pair's_order": {"agree": 5, "disagree": 1}, "mean_difference": 0.145, "mean_absolute_difference_as_percent_of_the_mean_size": 5.3, "mean_absolute_difference_in_changes_between_members_as_percent_of_their_mean_size": 36.8}, "B2GP-PLYP-D3(BJ) against ωB97M-V": {"on_each_member's_sign": {"agree": 4, "disagree": 0}, "on_each_pair's_order": {"agree": 5, "disagree": 0, "too_close_to_tell": 1}, "mean_difference": 0.08, "mean_absolute_difference_as_percent_of_the_mean_size": 1.7, "mean_absolute_difference_in_changes_between_members_as_percent_of_their_mean_size": 11.4}, "CCSD(T) against ωB97M-V": {"on_each_member's_sign": {"agree": 4, "disagree": 0}, "on_each_pair's_order": {"agree": 6, "disagree": 0}, "mean_difference": 0.112, "mean_absolute_difference_as_percent_of_the_mean_size": 1.5, "mean_absolute_difference_in_changes_between_members_as_percent_of_their_mean_size": 7.9}}}, {"quantity": "the threshold at 0 K of dissociative attachment, with the electron on what remains, in eV", "methods_and_checks": ["A threshold is the least energy that an electron has to bring for the parts at rest, with no barrier or resonance calculated, and a negative one means that the step gives out energy. Single points in PySCF, in a triple-zeta basis with diffuse functions (quadruple zeta for CCSD(T)), on ωB97X-D3(BJ) structures, with a shared spin–orbit shift and, unless the value is vertical, zero-point energy. A member may never have been made. Each ion has the lowest form that any start reached. Other isomers weren't searched for, and may lie lower. Thresholds of attachment aren't checked against measurements."], "members": [{"member": "e⁻ + B(AsH3) → B⁻ + AsH3", "ωB97M-V": -0.14, "PBE0-D3(BJ)": 0.0, "r²SCAN-D4": -0.09, "B2GP-PLYP-D3(BJ)": -0.01, "CCSD(T)": -0.07}, {"member": "e⁻ + BMe2(AsH3) → BMe2⁻ + AsH3", "ωB97M-V": 0.37, "PBE0-D3(BJ)": 0.73, "r²SCAN-D4": 0.7, "B2GP-PLYP-D3(BJ)": 0.51, "CCSD(T)": 0.3}], "agreement": {"margin": 0.05, "all methods": {"on_each_member's_sign": {"agree": 1, "disagree": 0, "too_close_to_tell": 1}, "on_each_pair's_order": {"agree": 1, "disagree": 0}}, "PBE0-D3(BJ) against ωB97M-V": {"on_each_member's_sign": {"agree": 1, "disagree": 0, "too_close_to_tell": 1}, "on_each_pair's_order": {"agree": 1, "disagree": 0}, "mean_difference": 0.25, "mean_absolute_difference_as_percent_of_the_mean_size": 98.0, "mean_absolute_difference_in_changes_between_members_as_percent_of_their_mean_size": 43.1}, "r²SCAN-D4 against ωB97M-V": {"on_each_member's_sign": {"agree": 2, "disagree": 0}, "on_each_pair's_order": {"agree": 1, "disagree": 0}, "mean_difference": 0.19, "mean_absolute_difference_as_percent_of_the_mean_size": 74.5, "mean_absolute_difference_in_changes_between_members_as_percent_of_their_mean_size": 54.9}, "B2GP-PLYP-D3(BJ) against ωB97M-V": {"on_each_member's_sign": {"agree": 1, "disagree": 0, "too_close_to_tell": 1}, "on_each_pair's_order": {"agree": 1, "disagree": 0}, "mean_difference": 0.135, "mean_absolute_difference_as_percent_of_the_mean_size": 52.9, "mean_absolute_difference_in_changes_between_members_as_percent_of_their_mean_size": 2.0}, "CCSD(T) against ωB97M-V": {"on_each_member's_sign": {"agree": 2, "disagree": 0}, "on_each_pair's_order": {"agree": 1, "disagree": 0}, "mean_difference": 0.0, "mean_absolute_difference_as_percent_of_the_mean_size": 27.5, "mean_absolute_difference_in_changes_between_members_as_percent_of_their_mean_size": 27.5}}}]}